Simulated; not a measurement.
{"formula": "CuAlO2", "space_group": "R-3m", "property": "relaxed structure and ground state", "method": {"name": "PBE", "program": "dft", "in_general": "The crystal is relaxed with density functional theory in a plane-wave PAW code, using PBE, a GGA functional, with spin. DFT starts from a learned potential's guess (PET-MAD or PET-OMat) where that lies near the starting structure, and from the starting structure too where the guess goes far. A few collinear magnetic orders are tried wherever a moment survives, and the relaxation keeps the starting symmetry unless such an order lowers it. All this is at 0 K, for perfectly ordered crystals, without zero-point energy, spin–orbit coupling, a Hubbard U or long-range dispersion forces."}, "structure": {"cell": {"a": 2.882, "c": 17.094}, "sites": [["Cu", "3a", 0, 0, 0], ["Al", "3b", 0, 0, 0.5], ["O", "6c", 0, 0, 0.11]], "relaxed_in": "PBE", "starting_structure": "a calculated one from the Materials Project", "before_relaxation": {"space_group": "R-3m", "cell": {"a": 2.842, "c": 16.943}, "sites": [["Cu", "3a", 0, 0, 0], ["Al", "3b", 0, 0, 0.5], ["O", "6c", 0, 0, 0.1099]]}}, "values": {"volume_Å3_per_atom": 10.25, "density_g_per_cm3": 4.96, "formation_energy_eV_per_atom": -2.042, "band_gap_eV": 1.8, "least_direct_gap_eV": 2.61, "magnetic_order": "none"}, "notes_on_the_results": {"notes": ["Relaxed CuAlO₂: space group R-3m, 4 atoms in the primitive cell, 10.25 Å³ per atom, 4.96 g/cm³", "Neighbours: Cu has 2 O at 1.88 Å (180° apart) and 6 Cu at 2.88 Å. Al has 6 O at 1.93 Å [AlO₆ octahedron, angles 83 to 97°]. O has 1 Cu at 1.88 Å and 3 Al at 1.93 Å. The shortest Al–Al distance is 2.88 Å and Cu–Al 3.30 Å.", "Formation energy: −2.042 eV per atom, from fcc Cu (space group Fm-3m), fcc Al (space group Fm-3m) and O₂ molecules.", "Magnetism: no moments survive from a start with parallel spins.", "Band gap (PBE): 1.80 eV, indirect, from a point near k = (0.14, 0.43, 1) to Γ. The least direct gap is 2.61 eV, at a point near k = (0.45, 0, 1.15). Here k is in the reciprocal axes of the conventional cell."]}, "run_times": {"this_calculation": ["PBE single point, 2 runs (4 atoms): 4 s (256 k-points, spin-polarised) and 5 s (1,323 k-points) on 4 vCPUs (Intel Xeon).", "PBE relaxation (4 atoms, 256 k-points, 5 steps): 7 s on 4 vCPUs (Intel Xeon).", "PBE single point with band energies, 3 runs (4 atoms, 256 k-points): from 3 s (bands at 45 k-points) to 5 s (bands at 155 k-points) on 4 vCPUs, summing to 11 s.", "Together these used 1.8 vCPU-minutes."]}}